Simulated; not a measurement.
{"formula": "BiInTe", "space_group": "Pnma", "property": "Seebeck coefficient against doping and temperature", "of": {"carriers": "holes"}, "method": {"name": "Boltzmann equation at a constant relaxation time, on HSE06's bands with spin–orbit coupling, as our own script fitted them to its levels and r²SCAN's", "program": "The DFT code and BoltzTraP2 26.3.1", "known_error": "In our tests on 16 doped crystals with gaps under 1 eV in r²SCAN, it missed 66 measured coefficients by 20 μV/K in the median, and nine in ten by under 70. Our checks add no k-points between the lines that a note describes, so a value can occasionally be off by several times what they show, above all where many bands cross near an edge, as in a supercell."}, "notes": ["The undoped values hang on the gap, and the coefficient above all on the assumption that electrons and holes have the same relaxation time. At 300 K they hold only for a perfect crystal, since a real one's defects can outnumber so few carriers.", "Each mass is that of one parabolic band with as many holes and the same conductivity or Seebeck coefficient. Those are of the holes alone, and count the undoped crystal's own among them.", "The values without an axis are for grains of all orientations side by side.", "While one sign of carrier conducts, the coefficient depends on how the relaxation time changes with energy, and not on its length. The second set of values has scattering in proportion to the density of states, which in doped crystals missed measurements by more, nearly always falling short, and sometimes had the wrong sign.", "The highest power factor is sought among the dopings of 10¹⁷ to 10²¹ per cm³ that give the coefficient the carriers' own sign, and leave the Fermi level within 0.5 eV of the gap.", "Doping only moves the Fermi level in the static crystal's bands, which is crude at 10²¹ per cm³. Phonon drag and polarons are left out, and whether the crystal can be so doped or so heated isn't calculated.", "The remaining notes are on the crystal's structure and ground state.", "The ground state's two gaps alone don't show whether spin–orbit coupling has inverted the bands.", "Without spin–orbit coupling, the gap in r²SCAN+rVV10 of a compound of Pb, Bi or Po can be far wider than the real one, as it is in PbTe and Bi₂Te₃.", "With spin–orbit coupling a gap in r²SCAN+rVV10 is usually too narrow, unless the bands are inverted, so it needn't be nearer the real one than the gap without."], "caution": "Some of these results are doubtful; see the notes after them.", "values": {"net_doping_per_cm3": [1e+18, 1e+19, 1e+20, 1e+21], "seebeck_coefficient_microvolt_per_K": {"300 K": [455, 262, 109, 27], "600 K": [47, 342, 181, 47], "900 K": [-105, 91, 219, 66]}, "seebeck_coefficient_with_scattering_by_density_of_states_microvolt_per_K": {"300 K": [404, 209, 51, 15], "600 K": [-162, 249, 120, 25], "900 K": [-168, -51, 154, 36]}, "seebeck_coefficient_by_axis_microvolt_per_K": {"a": {"300 K": [436, 240, 74, null], "600 K": [-28, 289, 124, null], "900 K": [-184, -22, 146, null]}, "b": {"300 K": [479, 287, 137, 30], "600 K": [136, 384, 214, 55], "900 K": [-27, 178, 252, 76]}, "c": {"300 K": [504, 309, 148, 24], "600 K": [15, 376, 208, 35], "900 K": [-122, 85, 232, 58]}}, "conductivity_over_relaxation_time_1e18_per_ohm_m_s": {"300 K": [0.064, 0.63, 5.4, 35], "600 K": [0.15, 0.54, 4.9, 34], "900 K": [0.96, 0.96, 4.4, 32]}, "conductivity_over_relaxation_time_by_axis_1e18_per_ohm_m_s": {"a": {"300 K": [0.11, 1.1, 7.5, 8.8], "600 K": [0.23, 0.71, 5.4, null], "900 K": [1.3, 1.1, 3.9, null]}, "b": {"300 K": [0.072, 0.72, 7.8, 87], "600 K": [0.2, 0.81, 8.2, 84], "900 K": [1.4, 1.5, 8.3, 79]}, "c": {"300 K": [0.0084, 0.087, 1.1, 8.6], "600 K": [0.033, 0.11, 1.1, 8.3], "900 K": [0.23, 0.22, 1.1, 7.8]}}, "undoped_seebeck_coefficient_microvolt_per_K": {"300 K": -291, "600 K": -162, "900 K": -127}, "undoped_seebeck_coefficient_with_scattering_by_density_of_states_microvolt_per_K": {"300 K": -532, "600 K": -268, "900 K": -176}, "undoped_seebeck_coefficient_by_axis_microvolt_per_K": {"a": {"300 K": -275, "600 K": -214, "900 K": -200}, "b": {"300 K": -274, "600 K": -91, "900 K": -53}, "c": {"300 K": -481, "600 K": -192, "900 K": -144}}, "undoped_conductivity_over_relaxation_time_1e18_per_ohm_m_s": {"300 K": 0.0017, "600 K": 0.16, "900 K": 0.98}, "undoped_conductivity_over_relaxation_time_by_axis_1e18_per_ohm_m_s": {"a": {"300 K": 0.0027, "600 K": 0.25, "900 K": 1.3}, "b": {"300 K": 0.0019, "600 K": 0.2, "900 K": 1.4}, "c": {"300 K": 0.0004, "600 K": 0.037, "900 K": 0.23}}, "undoped_carriers_of_each_sign_per_cm3": {"300 K": 7800000000000000.0, "600 K": 9.7e+17, "900 K": 6.9e+18}, "fermi_level_below_the_valence_band_top_eV": {"300 K": [-0.08, -0.01, 0.08, 0.34], "600 K": [-0.19, -0.09, 0.05, 0.34], "900 K": [-0.21, -0.17, 0.0, 0.33]}, "conductivity_mass_in_electron_masses": {"300 K": [0.44, 0.45, 0.52, 0.81], "600 K": [0.53, 0.53, 0.58, 0.83], "900 K": [0.61, 0.61, 0.64, 0.88]}, "seebeck_mass_in_electron_masses": {"300 K": [0.74, 0.75, 0.86, 0.91], "600 K": [0.83, 0.84, 0.88, 0.79], "900 K": [0.86, 0.86, 0.87, 0.75]}, "highest_power_factor_over_relaxation_time_1e10_W_per_m_K2_s": {"300 K": 6.5, "600 K": 17, "900 K": 25}, "doping_at_that_power_factor_per_cm3": {"300 K": 1e+20, "600 K": 2e+20, "900 K": 3e+20}, "seebeck_coefficient_at_that_power_factor_microvolt_per_K": {"300 K": 100, "600 K": 147, "900 K": 156}, "gap_of_these_bands_eV": 0.37}, "structure": {"cell": {"a": 17.417, "b": 4.414, "c": 5.393}, "sites": [["Bi", "4c", 0.0322, 0.25, 0.1655], ["In", "4c", 0.1699, 0.25, 0.8651], ["Te", "4c", 0.3261, 0.25, 0.0216]], "relaxed_in": "r²SCAN+rVV10", "starting_structure": "a calculated one from the Open Quantum Materials Database"}, "ground_state": {"method": "r²SCAN+rVV10", "program": "dft", "energy_above_hull_meV_per_atom": 0, "magnetic_order": "none"}, "notes_on_the_results": {"notes": ["The bands are r²SCAN's, corrected by a fit to HSE06's own levels at 36 k-points. Near the edges the fit misses a point that is left out of it by about 4 meV, on average.", "The bands have a gap of 0.37 eV, against a gap of 0.29 eV in r²SCAN with spin–orbit coupling. HSE06 was made self-consistent on a thin k-mesh, which can widen a narrow gap by about 0.05 eV.", "The sums count the calculated bands' states within 1.2 eV of the band edges, with BoltzTraP2's limit on the Fermi function's argument (fd._FD_XMAX) set to 60. For the second set, our script finds the mean squared velocity at each energy in bins of 0.005 meV, on up to eight randomly shifted k-meshes.", "BoltzTraP2 interpolated the bands from 983 k-points that symmetry leaves distinct, and misses further points near the edges by about 7 meV. The crystal's lattice planes lie up to 17.4 Å apart, so each k-point near a band edge was put on a line of 16 across the zone, at right angles to those planes. As a check, the sums were repeated with lines of half as many, and with a Fourier series that is smoother from one line to the next, each time with other random shifts. That changes the given tables of Seebeck coefficients and conductivities by 5% or less, with a coefficient's size taken as at least 86 μV/K and at most 500. Any that it changes by over 5%, or doesn't give, is null, as is an axis's coefficient wherever its conductivity is. So is any mass or power factor that rests on one, or itself changes by over 10%, or whose best doping isn't settled.", "The undoped crystal's own electrons and holes change the coefficient by 10 μV/K or more up to 10¹⁹ per cm³ at 600 K and up to 10¹⁹ at 900 K, and the second set's often at heavier doping and lower temperature too. Those values, of which some even have their sign reversed, hang on the gap, and on giving electrons and holes the same relaxation time."]}, "run_times": {"this_property": ["r²SCAN single point, 2 runs (12 atoms): 11 s (24 k-points) and 23 s (112 k-points) on 4 vCPUs (AMD EPYC).", "r²SCAN single point with band energies (12 atoms, 60 k-points, bands at 84 k-points): 13 s on 16 vCPUs (Intel Xeon).", "r²SCAN single point with band energies (12 atoms, 60 k-points, bands at 11 k-points): 18 s on 4 vCPUs (AMD EPYC).", "r²SCAN+SOC single point with band energies, 17 runs (12 atoms, 50 k-points): from 15 s (bands at 6 k-points) to 3.6 min (bands at 77 k-points) on 16 vCPUs, summing to 26 min.", "Gaussian-process model of a hybrid's correction to the bands, 3 runs: 1 to 3 s each on 4 vCPUs (AMD EPYC), summing to 6 s.", "HSE06+SOC single point with band energies, 3 runs (12 atoms, 12 k-points, light settings): from 72 s to 2.2 min (both of those: bands at 9 k-points) on 32 vCPUs, summing to 5.5 min.", "BoltzTraP2, band interpolation and Boltzmann transport, 3 runs (12 atoms, 8 bands): from 26 s (686 irreducible k-points) to 38 s (983 irreducible k-points) on 4 vCPUs (AMD EPYC), summing to 92 s.", "Together these used 10 vCPU-hours."]}}